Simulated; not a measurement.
{"formula": "Ba2SeO5", "space_group": "I4mm", "property": "electric field gradients and quadrupole couplings", "method": {"name": "r²SCAN", "program": "dft", "known_error": "In our tests on 74 crystals, 83 quadrupole couplings of various elements lay typically 10% from the measured ones, and within 25% four times in five, though small ones can be far off."}, "notes": ["The gradients are for atoms at rest. Vzz is the tensor's principal value of largest size. A coupling is the size of eQVzz/h, for the isotope's tabulated quadrupole moment Q (Stone, IAEA, INDC(NDS)-0833, 2021). A site's number counts its element's sites in the structure's order.", "The remaining notes are on the crystal's structure and ground state.", "The gap in r²SCAN is typically 20 to 30% too narrow, by our tests."], "structure": {"cell": {"a": 5.99, "c": 7.648}, "sites": [["Ba", "4b", 0, 0.5, 0], ["Se", "2a", 0, 0, 0.2294], ["O", "2a", 0, 0, 0.0107], ["O", "8c", 0.2044, 0.2044, 0.2781]], "relaxed_in": "r²SCAN", "starting_structure": "a calculated one from the Alexandria database"}, "values": {"sites": {"Ba": {"Vzz_1e21_V_per_m2": 6.36, "asymmetry": 0.48, "isotope": "137Ba", "quadrupole_coupling_size_MHz": 36.3, "highest_NQR_line_MHz": 18.9}, "Se": {"Vzz_1e21_V_per_m2": -0.3, "asymmetry": 0.0}, "O1": {"Vzz_1e21_V_per_m2": 15.8, "asymmetry": 0.0, "Vzz_axis": "along c (towards a neighbouring Se)", "isotope": "17O", "quadrupole_coupling_size_MHz": 9.76, "highest_NQR_line_MHz": 2.93}, "O2": {"Vzz_1e21_V_per_m2": 14.7, "asymmetry": 0.46, "Vzz_axis": "towards a neighbouring Se", "isotope": "17O", "quadrupole_coupling_size_MHz": 9.13, "highest_NQR_line_MHz": 2.64}}}, "ground_state": {"method": "r²SCAN", "program": "dft", "energy_above_hull_meV_per_atom": 28, "magnetic_order": "none"}, "notes_on_the_results": {"notes": ["By Löwdin's projections, O1's p orbital along the axis of Vzz holds 1.37 electrons, and the two across it 1.78 each on average; O2's p orbital along the axis of Vzz holds 1.39 electrons, and the two across it 1.77 each on average. These counts move charge from anions to cations, so they compare only between sites with like neighbours, and to about 0.03 electron. In our tests such counts followed large changes of a gradient, but not always those of about 10%."]}, "run_times": {"this_property": ["r²SCAN single point with electric field gradients (8 atoms, 7×7×7 k-mesh): 10 s on 4 vCPUs (AMD EPYC).", "r²SCAN single point (8 atoms, 7×7×7 k-mesh): 12 s on 4 vCPUs (AMD EPYC).", "Together these used 88 vCPU-seconds."]}}